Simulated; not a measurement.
{"formula": "SrCaP2", "space_group": "P-62m", "property": "phonon spectrum", "method": {"name": "harmonic phonons by finite displacements in r²SCAN+rVV10", "program": "The DFT code for the forces and phonopy 4.13 for the interpolation, with our own scripts for the force constants and sums", "known_error": "In our tests of r²SCAN on insulators without moments, the highest optical frequency at Γ, without any longitudinal shift, was typically 1.3% from the measured one (91 crystals) and the entropy at 298 K 1.2% (62), with nine in ten within about 6 and 4%, but one soft polar mode was 30% too low."}, "notes": ["The force constants are from frozen waves at 4 distinct wavevectors, on a superlattice that is at least 11 Å across.", "The LO–TO splitting is from Born charges and ε∞ found by perturbation theory with r²SCAN.", "The sums over the modes are given whether or not the crystal survives to each temperature, and leave out anharmonicity and thermal expansion.", "An instability between the calculated wavevectors could be missed, as could a weak one to a uniform strain.", "The Debye temperature is that of a Debye spectrum with the same mean frequency, and can lie far from the usual one, which rests on the sound waves.", "The dispersion's lines are in the reciprocal axes of the conventional cell, and run from Γ up to the wave that doubles the primitive cell. A point with * is interpolated, which is least sure for the lowest branches, and can make a real mode imaginary. At ζ = 0 the longitudinal modes have their shift for that direction."], "caution": "The crystal's structure or ground state is in some doubt; see the notes after the results.", "values": {"has_imaginary_modes": false, "highest_frequency_cm-1": 428, "optical_frequencies_at_gamma_cm-1": [115, 115, 124, 124, 124, 126, 147, 152, 152, 158, 158, 158, 167, 167, 180, 180, 182, 207, 207, 212, 212, 212, 213, 216, 231, 231, 240, 240, 250, 250, 384, 419, 424], "frequencies_at_zone_boundary_cm-1": {"M": [75, 78, 79, 82, 91, 111, 114, 119, 139, 140, 142, 150, 155, 157, 158, 167, 169, 175, 178, 181, 188, 194, 194, 210, 212, 222, 223, 234, 242, 245, 248, 280, 287, 384, 421, 422], "L": [83, 94, 96, 98, 98, 102, 109, 110, 120, 124, 132, 133, 157, 168, 173, 181, 182, 192, 203, 204, 210, 211, 216, 221, 226, 228, 238, 239, 239, 242, 245, 251, 252, 388, 425, 426], "A": [84, 84, 108, 108, 108, 111, 111, 115, 115, 129, 134, 157, 157, 160, 161, 161, 169, 193, 198, 206, 206, 220, 225, 225, 232, 232, 232, 232, 236, 241, 241, 248, 248, 389, 423, 428]}, "dispersion_cm-1": {"(ζ, 0, 0)": {"ζ = 0": [0, 0, 0, 115, 115, 124, 124, 124, 126, 147, 152, 154, 158, 158, 158, 167, 168, 180, 180, 182, 207, 207, 212, 212, 212, 213, 216, 231, 232, 240, 245, 250, 307, 384, 419, 424], "ζ = 1/4*": [39, 42, 66, 106, 107, 112, 113, 130, 133, 141, 149, 152, 153, 154, 159, 168, 170, 177, 181, 184, 195, 197, 198, 211, 217, 217, 219, 233, 240, 246, 248, 258, 301, 384, 420, 423], "ζ = 1/2": [75, 78, 79, 82, 91, 111, 114, 119, 139, 140, 142, 150, 155, 157, 158, 167, 169, 175, 178, 181, 188, 194, 194, 210, 212, 222, 223, 234, 242, 245, 248, 280, 287, 384, 421, 422]}, "(ζ, ζ, 0)": {"ζ = 0": [0, 0, 0, 115, 115, 124, 124, 124, 126, 147, 152, 154, 158, 158, 158, 167, 168, 180, 180, 182, 207, 207, 212, 212, 212, 213, 216, 231, 232, 240, 245, 250, 307, 384, 419, 424], "ζ = 1/3*": [74, 74, 77, 89, 89, 93, 127, 127, 138, 141, 144, 148, 148, 161, 161, 168, 177, 179, 179, 183, 183, 189, 193, 193, 214, 214, 217, 241, 241, 248, 274, 274, 278, 384, 422, 422], "ζ = 1/2": [75, 78, 79, 82, 91, 111, 114, 119, 139, 140, 142, 150, 155, 157, 158, 167, 169, 175, 178, 181, 188, 194, 194, 210, 212, 222, 223, 234, 242, 245, 248, 280, 287, 384, 421, 422]}, "(0, 0, ζ)": {"ζ = 0": [0, 0, 0, 115, 115, 124, 124, 124, 126, 148, 152, 152, 158, 158, 158, 167, 167, 180, 180, 198, 207, 207, 212, 212, 212, 213, 231, 231, 240, 240, 250, 250, 253, 384, 419, 424], "ζ = 1/4*": [51, 51, 80, 113, 113, 115, 119, 119, 126, 132, 132, 160, 160, 162, 162, 165, 178, 186, 194, 194, 206, 208, 216, 216, 220, 220, 234, 234, 240, 240, 249, 249, 249, 386, 421, 426], "ζ = 1/2": [84, 84, 108, 108, 108, 111, 111, 115, 115, 129, 134, 157, 157, 160, 161, 161, 169, 193, 198, 206, 206, 220, 225, 225, 232, 232, 232, 232, 236, 241, 241, 248, 248, 389, 423, 428]}}, "density_of_states": {"bin_width_cm-1": 25, "percent_of_modes": [0, 1, 2, 8, 13, 10, 11, 12, 15, 15, 4, 1, 0, 0, 0, 3, 4, 1]}, "mean_frequency_cm-1": 193, "mean_frequency_by_element_cm-1": {"Sr": 124, "Ca": 182, "P": 232}, "debye_temperature_of_the_mean_frequency_K": 370, "widest_gap_cm-1": 77, "branch_groups": [{"branches": 33, "range_cm-1": [0, 307], "kinetic_energy_percent": {"P": 46, "Ca": 27, "Sr": 27}}, {"branches": 1, "range_cm-1": [384, 389], "kinetic_energy_percent": {"P": 98}}, {"branches": 2, "range_cm-1": [419, 428], "kinetic_energy_percent": {"P": 99}}], "zero_point_energy_meV_per_atom": 35.8, "vibrational_free_energy_meV_per_atom": {"50 K": 36, "100 K": 33, "200 K": 17, "298 K": -10, "600 K": -133, "1000 K": -356}, "vibrational_entropy_J_per_K_mol_atoms": {"50 K": 2.2, "100 K": 8.9, "200 K": 21.4, "298 K": 30.2, "600 K": 46.9, "1000 K": 59.5}, "isochoric_heat_capacity_J_per_K_mol_atoms": {"50 K": 5.5, "100 K": 14.2, "200 K": 21.0, "298 K": 23.0, "600 K": 24.4, "1000 K": 24.8}, "isochoric_specific_heat_at_298_K_J_per_g_K": 0.485, "mean_on_site_force_constant_N_per_m": {"Sr": 90, "Ca": 85, "P": 114}, "rms_displacement_along_one_axis_at_298_K_Å": {"Sr": 0.09, "Ca": 0.092, "P": 0.092}, "rms_displacement_along_one_axis_at_0_K_Å": {"Sr": 0.042, "Ca": 0.051, "P": 0.053}, "rms_displacement_by_axis_at_298_K_Å": {"Sr": {"c": 0.088, "perpendicular to c": 0.09}, "Ca": {"c": 0.093, "perpendicular to c": 0.091}, "P": {"c": 0.086, "perpendicular to c": 0.095}}}, "structure": {"cell": {"a": 7.794, "c": 5.924}, "sites": [["Sr", "3f", 0.3618, 0, 0], ["Ca", "3g", 0.6927, 0, 0.5], ["P", "2e", 0, 0, 0.194], ["P", "4h", "1/3", "2/3", 0.3093]], "relaxed_in": "r²SCAN+rVV10", "starting_structure": "a calculated one, made by putting other elements into a structure from the Materials Project or the Crystallography Open Database and relaxing it with the learned potential PET-OMat"}, "ground_state": {"method": "r²SCAN+rVV10", "program": "dft", "energy_above_hull_meV_per_atom": 0, "magnetic_order": "none"}, "notes_on_the_results": {"notes": ["The optical frequencies at Γ are without the shift of the longitudinal modes, which takes none above the highest.", "The zone's boundary is listed only where a wave doubles the cell. The softest mode there has 61% of its kinetic energy on Sr, 26% on P and 13% on Ca, and moves the atoms mostly perpendicular to c. Sr moves furthest.", "The remaining notes are on the crystal's structure and ground state.", "At its size, the gap in r²SCAN+rVV10 is typically 20 to 40% too narrow, by our tests, and can be under half the real one."]}, "run_times": {"this_property": ["r²SCAN+rVV10 single point (12 atoms, 288 k-points): 27 s on 4 vCPUs (AMD EPYC).", "r²SCAN+rVV10 single point, 33 runs: from 18 s (12 atoms, 288 k-points) to 66 s (24 atoms, 144 k-points) on 16 vCPUs (AMD EPYC), summing to 22 min.", "r²SCAN DFPT permittivity and Born charges with their ground state (12 atoms, 96 k-points, further k-points of its own for the field's response): 45 s on 16 vCPUs (AMD EPYC).", "phonopy, phonon spectrum and thermal properties from given force constants (12 atoms): 2 s on 4 vCPUs (AMD EPYC).", "phonopy, phonon density of states from given force constants (12 atoms): 2 s on 4 vCPUs (AMD EPYC).", "phonopy, phonon dispersion from given force constants (12 atoms): 2 s on 4 vCPUs (AMD EPYC).", "Together these used 6.1 vCPU-hours."]}}